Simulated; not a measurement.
{"formula": "Ag6ZnSb", "space_group": "P4/mmm", "property": "electric field gradients and quadrupole couplings", "method": {"name": "r²SCAN", "program": "dft", "known_error": "In our tests on 74 crystals, 83 quadrupole couplings of various elements lay typically 10% from the measured ones, and within 25% four times in five, though small ones can be far off."}, "notes": ["The gradients are for atoms at rest. Vzz is the tensor's principal value of largest size. A coupling is the size of eQVzz/h, for the isotope's tabulated quadrupole moment Q (Stone, IAEA, INDC(NDS)-0833, 2021). A site's number counts its element's sites in the structure's order.", "Spin–orbit coupling is left out, which can move the gradients at and beside Sb. In our tests it moved some heavy elements' by next to nothing, and Bi's in Bi₂Se₃ by over half."], "caution": "Some of these results are doubtful; see the notes after them.", "values": {"sites": {"Ag1": {"Vzz_1e21_V_per_m2": -3.41, "asymmetry": 0.54}, "Ag2": {"Vzz_1e21_V_per_m2": -2.43, "asymmetry": 0.22}, "Zn": {"Vzz_1e21_V_per_m2": -1.48, "asymmetry": 0.0, "isotope": "67Zn", "quadrupole_coupling_size_MHz": 4.37, "highest_NQR_line_MHz": 1.31}, "Sb": {"Vzz_1e21_V_per_m2": -8.95, "asymmetry": 0.0, "Vzz_axis": "along c", "isotope": "121Sb", "quadrupole_coupling_size_MHz": 118, "highest_NQR_line_MHz": 35.3}}}, "structure": {"cell": {"a": 5.859, "c": 4.184}, "sites": [["Ag", "2e", 0, 0.5, 0.5], ["Ag", "4j", 0.2397, 0.2397, 0], ["Zn", "1b", 0, 0, 0.5], ["Sb", "1d", 0.5, 0.5, 0.5]], "relaxed_in": "r²SCAN", "starting_structure": "a calculated one from the Alexandria database"}, "ground_state": {"method": "r²SCAN", "program": "dft", "energy_above_hull_meV_per_atom": 70, "magnetic_order": "none"}, "notes_on_the_results": {"notes": ["By Löwdin's projections, Sb's p orbital along the axis of Vzz holds 1.39 electrons, and the two across it 1.29 each on average. These counts move charge from anions to cations, so they compare only between sites with like neighbours, and to about 0.03 electron. In our tests an imbalance of under 0.2 electron followed the gradient poorly.", "At Ag1, Ag2 and Zn, a coarser mesh of k-points may change the gradient by up to a quarter, or by 0.04 × 10²¹ V/m² where it is small."]}, "run_times": {"this_property": ["r²SCAN single point with electric field gradients (8 atoms, 2,816 k-points): 22 s on 16 vCPUs (Intel Xeon).", "r²SCAN single point with electric field gradients (8 atoms, 1,296 k-points): 63 s on 4 vCPUs (Intel Xeon).", "r²SCAN single point (8 atoms, 588 k-points): 39 s on 4 vCPUs (Intel Xeon).", "Together these used 13 vCPU-minutes."]}}